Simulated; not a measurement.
{"material": "amorphous ZnSnO₃", "defect": "F in place of O", "method": "These results are calculated by density functional theory, in the hybrid HSE06 unless a key names another functional. The film is modelled by 6 periodic cells, with no surface, which were chosen from 8 for a low energy and a wide gap. First the learned potential PET-MAD-S 1.6 quenched them from the melt at about 60 K/ps, with springs to keep hot anions from pairing. r²SCAN then aged each by keeping whichever of over 100 local disturbances lowered it, and r²SCAN+rVV10 relaxed it to zero stress. Plain r²SCAN then relaxed its atoms once more. Each site is a random O atom of a cell. The film only relaxes about the defect, and isn't melted or annealed with it, so an impurity that was there during growth may be bonded otherwise. Our plane-wave PAW DFT code relaxed each charge at fixed volume and spin, first in r²SCAN (500 eV) from distorted starts and from the neighbouring charges' structures, and then in HSE06 (450 eV) from the best of those, at the k-point (¼, ¼, ¼), with Γ too for the band edges. Spin–orbit coupling and zero-point motion are left out. Charged cells have Kumagai and Oba's correction, and vertical levels that of Gake et al., both in our own code, with the film's dielectric constants from perturbation theory in r²SCAN, at Γ in one to three of its cells.", "known_error": "In our tests, mostly on vacancies, H and main-group guests in oxides and nitrides, a site's thermodynamic level in HSE06 moved by 0.05 eV in VASP at the same structures (root mean square), by 0.2 in a cell four times as large, and by 0.2 with 60% more starts, which moved a mean of six sites by 0.1. Most hardly moved, and a few by 1 eV or more. Those starts moved HSE06's vertical levels by 0.4 eV, and formation energies in both HSE06 and r²SCAN by 0.2, apart from two sites in Si₃N₄. Where we compared them, HSE06's gaps of such cells lay from about 1.5 eV under measured ones (SiO₂ and AlN) to about 1 over (Nb₂O₅), so whether a level near an edge is in a real film's gap isn't settled.", "check_against_measurements": "In HSE06, eleven vertical levels in amorphous oxides were 0.9 eV from measured absorption, photoemission and detrapping energies (root mean square), which misses our bar of 0.6, though an absorption also has the attraction that these leave out. The error in a change was 1.2 eV, against 2.1 for predicting none. HSE06's thermodynamic levels in two silicate glasses failed against redox potentials in melts: under 80% of pairs were in order, and changes were worse than predicting none. A melt compensates each charge and these cells don't, and the errors follow the defect's charge, by about 1 eV for each unit.", "definitions": "A level is the Fermi level at which two relaxed charges are equal in energy, whatever barrier lies between them. A vertical level keeps the atoms of its first charge, and has no attraction between electron and hole. Each method's edges are its own highest filled and lowest empty levels of the same cell with nothing added. They can be tail states, and they and the film's own traps can lie on the miscoordinated atoms that a fast quench leaves. U is the level at which a charge gains an electron less that at which it loses one. It is given only at sites where every carrier is on or beside the defect, so its mean needn't be the difference of the mean levels. A carrier counts as spread if under about half of it lies in a sphere of 15 atoms' volume. So small a cell can't hold a shallow, hydrogen-like state. A state with no unpaired electron is spin-restricted. Each method has its own state of each charge, which is the lowest that it found, except that one with a spread carrier has to be 0.7 eV lower to count, and one with a carrier trapped elsewhere 0.5 eV. Charges that weren't tried can be lower, as the film itself can trap further carriers. A bond is any contact within 0.45 Å of the covalent radii's sum that no third atom bridges at over 80°. Formation energies have the Fermi level at the method's own valence edge, and exchange atoms with F₂ molecules and O₂ molecules. They leave out what the glass itself gained, where undoing the defect shows a gain. An atom's spin or share is that in its Voronoi cell.", "charges_tried": ["+1", "0", "−1"], "site": "2 of 6", "place_angstrom": [6.71, 7.42, 5.26], "bonds_of_the_O_that_was_there_in_r2scan": "Zn at 1.99, Sn at 2.04, Sn at 2.06 Å", "the_host_cells_atoms_by_number_of_bonds_in_r2scan": {"O": {"3": 45, "4": 18}, "Sn": {"5": 6, "6": 15}, "Zn": {"3": 1, "4": 16, "5": 4}}, "structure_before_relaxing_made_from_the_r2scan_host": {"lattice_angstrom": [[10.832, 0.157, 0.045], [0.161, 10.828, 0.126], [0.05, 0.124, 10.786]], "positions_angstrom": {"O1": [7.28, -0.57, 0.47], "O2": [10.28, 3.53, 4.04], "O3": [2.62, 6.85, 2.33], "O4": [10.74, 2.54, 8.62], "O5": [5.34, 1.03, 0.39], "O6": [4.28, 2.23, 5.21], "O7": [0.46, 10.65, 7.97], "O8": [9.92, 6.3, 5.51], "O9": [4.39, 8.04, 4.31], "O10": [1.92, 6.47, 4.87], "O11": [2.83, 9.47, 8.55], "O12": [0.17, 2.83, 1.3], "O13": [7.66, 4.17, 1.11], "O14": [9.12, 6.74, 0.62], "O15": [7.57, 5.59, 3.53], "O16": [1.75, 1.35, 4.8], "O17": [0.41, 8.41, 3.28], "O18": [4.75, 5.29, 4.32], "O19": [4.87, 3.87, 10.19], "O20": [6.71, 4.65, 6.32], "O21": [9.94, 0.94, 10.78], "O22": [2.7, 4.18, 1.03], "O23": [7.06, 5.13, 9.09], "O24": [1.08, 6.51, 10.76], "O25": [10.76, 5.83, 2.49], "O26": [5.93, 1.9, 8.03], "O27": [9.7, 0.95, 5.51], "O28": [4.84, 3.27, 2.33], "O29": [9.82, 4.44, -0.44], "O30": [8.26, 7.7, 7.91], "O31": [2.02, 3.95, 3.64], "O32": [3.64, 6.99, 9.78], "O33": [3.99, 10.4, 5.9], "O34": [1.18, 4.23, 6.24], "O35": [2.93, 9.92, 3.08], "O36": [1.48, 7.09, 7.54], "O37": [-1.18, 8.91, 6.09], "O38": [4.21, 9.32, 0.66], "O39": [2.71, 1.56, 2.23], "O40": [9.89, 5.79, 8.17], "O41": [9.67, 9.1, 1.05], "O42": [6.54, 8.41, 2.37], "O43": [10.62, 8.41, 9.11], "O44": [4.95, 7.73, 7.36], "O45": [5.39, 0.21, 3.29], "O46": [6.78, 7.31, 10.35], "O47": [8.55, 10.86, 8.56], "O48": [5.07, 6.04, 1.7], "O49": [1.81, 4.07, 9.32], "O50": [3.94, 4.8, 7.3], "O51": [1.45, 9.39, 5.44], "O52": [8.63, 10.2, 3.62], "O53": [1.51, 9.02, 11.17], "O54": [6.7, 10.35, 6.12], "O55": [0.16, 11.2, 2.95], "O56": [2.75, 1.19, 10.45], "O57": [2.77, 1.43, 7.46], "O58": [8.24, 1.8, 1.86], "O59": [7.07, 2.43, 4.32], "O60": [7.81, 2.42, 9.65], "O61": [5.51, -0.72, 8.87], "O62": [8.64, 2.92, 6.92], "Sn63": [5.4, 8.87, 5.83], "Sn64": [10.45, 10.08, 4.61], "Sn65": [9.1, 2.76, 0.29], "Sn66": [3.53, 0.73, 3.95], "Sn67": [3.55, 4.93, 2.71], "Sn68": [5.7, 10.12, 1.67], "Sn69": [0.89, 2.21, 3.1], "Sn70": [9.3, 10.88, 1.84], "Sn71": [7.09, 3.52, 8.0], "Sn72": [5.95, 6.79, 3.45], "Sn73": [2.37, 8.17, 3.92], "Sn74": [1.81, 7.9, 9.37], "Sn75": [9.7, 1.3, 7.5], "Sn76": [2.15, 10.49, 6.96], "Sn77": [0.85, 4.44, 0.28], "Sn78": [6.75, 0.69, 9.56], "Sn79": [0.47, 5.12, 4.43], "Sn80": [0.2, 7.51, 1.44], "Sn81": [3.96, 2.6, 11.47], "Sn82": [10.29, 7.51, 7.21], "Sn83": [8.54, 6.44, 9.51], "Zn84": [8.84, 2.72, 4.95], "Zn85": [5.46, 8.07, 9.18], "Zn86": [2.52, 2.88, 5.98], "Zn87": [5.37, 5.97, 6.77], "Zn88": [6.1, 5.05, 0.19], "Zn89": [3.61, 4.97, 9.21], "Zn90": [3.83, 7.4, 0.88], "Zn91": [5.63, 3.63, 4.93], "Zn92": [4.76, 1.12, 6.81], "Zn93": [10.32, 10.14, 9.84], "Zn94": [1.72, 2.03, 9.06], "Zn95": [7.82, 8.21, 0.88], "Zn96": [8.82, 5.42, 2.09], "Zn97": [2.51, 5.79, 6.59], "Zn98": [2.32, 10.43, 1.28], "Zn99": [7.88, -1.35, 7.1], "Zn100": [8.05, 5.95, 5.42], "Zn101": [3.93, 10.55, 9.74], "Zn102": [11.06, 4.34, 8.01], "Zn103": [6.79, 3.03, 2.44], "Zn104": [7.26, 11.3, 4.49], "F105": [6.71, 7.42, 5.26]}}, "gap_in_hse06_ev": 2.52, "gap_in_r2scan_ev": 1.28, "levels": [{"charges": "+1/0", "above_valence_edge_in_hse06_ev": null, "below_conduction_edge_in_hse06_ev": null, "notes_on_hse06": ["Here there is no value, as a carrier is spread over the cell at charge 0."]}, {"charges": "0/−1", "above_valence_edge_in_hse06_ev": null, "below_conduction_edge_in_hse06_ev": null, "notes_on_hse06": ["Here there is no value, as a carrier is spread over the cell at charge 0 and −1."]}], "states_in_hse06": [{"charge": "+1", "unpaired_electrons": 0, "lowest_of_the_charges_tried_at_fermi_levels": "throughout the gap", "formation_energy_in_hse06_ev": -3.38, "formation_energy_in_r2scan_ev": -2.45, "correction_included_in_hse06_ev": 0.11, "bonds_of_the_added_F": "Sn at 2.14, Zn at 2.18, Sn at 2.21 Å", "unpaired_electrons_tried_in_either_method": [0], "starts": {"HSE06": 1, "r²SCAN": 6}, "largest_force_ev_per_angstrom": 0.015, "relaxed_positions_of_atoms_that_moved_over_0.15_angstrom": {"O35": [3.07, 9.88, 3.03], "O38": [4.4, 9.16, 0.51], "O44": [5.17, 7.76, 7.43], "O61": [5.44, -0.59, 8.79], "Zn85": [5.41, 8.24, 9.32], "Zn87": [5.57, 5.93, 7.27], "Zn92": [4.66, 1.23, 6.89], "Zn98": [2.01, 10.53, 1.44], "Zn100": [8.12, 5.78, 5.41], "F105": [6.84, 7.54, 5.24]}}, {"charge": "0", "unpaired_electrons": 1, "carriers": "some spread over the cell", "bonds_of_the_added_F": "Sn at 2.15, Zn at 2.17, Sn at 2.22 Å", "atoms_with_most_spin": [{"atom": "Sn68", "spin": 0.02, "from_the_added_atom_angstrom": 4.6, "bonds": "O at 1.96, O at 1.98, O at 2.04, O at 2.06, O at 2.10 Å"}], "unpaired_electrons_tried_in_either_method": [1], "starts": {"HSE06": 3, "r²SCAN": 10}, "largest_force_ev_per_angstrom": 0.014, "relaxed_positions_of_atoms_that_moved_over_0.15_angstrom": {"O35": [3.09, 9.88, 3.02], "O38": [4.43, 9.14, 0.48], "O44": [5.17, 7.76, 7.44], "O55": [0.27, 11.16, 2.84], "O61": [5.43, -0.58, 8.78], "Zn85": [5.42, 8.26, 9.33], "Zn87": [5.58, 5.93, 7.3], "Zn92": [4.67, 1.21, 6.9], "Zn98": [1.99, 10.53, 1.44], "Zn100": [8.13, 5.79, 5.42], "F105": [6.86, 7.54, 5.25]}}, {"charge": "−1", "unpaired_electrons": 0, "carriers": "some spread over the cell", "bonds_of_the_added_F": "Sn at 2.15, Zn at 2.16, Sn at 2.23 Å", "unpaired_electrons_tried_in_either_method": [0, 2], "starts": {"HSE06": 1, "r²SCAN": 17}, "largest_force_ev_per_angstrom": 0.009, "relaxed_positions_of_atoms_that_moved_over_0.15_angstrom": {"O35": [3.1, 9.88, 3.0], "O38": [4.45, 9.11, 0.45], "O44": [5.17, 7.76, 7.45], "O55": [0.27, 11.15, 2.83], "O61": [5.41, -0.57, 8.75], "Zn85": [5.42, 8.27, 9.33], "Zn87": [5.58, 5.93, 7.33], "Zn92": [4.67, 1.2, 6.9], "Zn98": [1.98, 10.53, 1.44], "Zn100": [8.13, 5.79, 5.43], "F105": [6.87, 7.54, 5.25]}}]}